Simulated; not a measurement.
{"material": "an amorphous solid of 34.0% N, 66.0% Si by atoms, at 3.3 g/cm³", "nominal_atomic_percent": {"N": 34.0, "Si": 66.0}, "how_its_cells_were_made": "Learned potentials (NEPs) cooled 6 melts of about 100 atoms (starting temperature 2800 to 3200 K) at 5 to 88 K/ps, at the stated density. Of several coolings of each, the amorphous one of lowest energy was annealed by the learned potential PET-MAD. The amorphous ones were 6 from NEP89. VASP, in r²SCAN+rVV10 without spin, then relaxed each glass's atoms at 0 K. Springs hindered gas molecules from forming while it was hot. The density is an input. So fast a quench leaves far more dangling bonds than a real film has, and the composition may really crystallise or unmix.", "cell": "Number 3 of 6. One cell's values scatter about the glass's.", "atoms_in_the_cell": {"N": 34, "Si": 66}, "structure": {"method": "A learned potential's quench, last relaxed in r²SCAN+rVV10 by our DFT code.", "cubic_cell_side_angstrom": 10.544, "positions_angstrom": {"N": [[9.87, 6.83, 10.39], [8.65, 4.46, 10.48], [10.25, 4.89, 5.37], [3.87, 4.7, 9.53], [7.51, 4.99, 6.31], [2.45, 4.78, 4.74], [9.35, 2.38, 1.66], [4.23, 2.11, 0.43], [7.28, 2.07, 10.51], [3.08, 4.58, 1.47], [2.99, 2.45, 6.32], [0.65, 2.85, 3.87], [1.81, 4.68, 7.41], [1.3, 0.23, 10.23], [5.27, 2.68, 8.47], [1.92, 9.35, 5.06], [4.58, 4.69, 6.81], [1.82, 0.1, 7.48], [8.04, 2.8, 7.88], [6.65, 5.08, 8.8], [10.08, 2.28, 9.58], [4.08, 0.23, 8.93], [2.54, 8.58, 9.43], [9.24, 0.34, 7.7], [1.97, 7.02, 1.16], [2.32, 2.3, 8.97], [6.5, 0.36, 7.6], [9.63, 5.02, 8.11], [1.08, 4.85, 10.17], [5.92, 4.35, 0.76], [0.29, 2.34, 6.86], [0.49, 5.22, 2.58], [5.56, 7.08, 6.45], [1.47, 2.47, 1.19]], "Si": [[0.22, 1.75, 5.18], [6.22, 10.2, 4.58], [1.58, 5.38, 1.23], [1.23, 7.93, 4.19], [1.77, 0.31, 4.11], [3.77, 9.61, 5.6], [1.83, 1.84, 7.38], [5.94, 2.66, 0.88], [7.31, 0.33, 10.44], [4.42, 2.76, 3.47], [8.83, 2.78, 0.1], [5.1, 4.39, 8.42], [8.6, 8.07, 6.4], [3.09, 8.14, 0.49], [5.29, 9.8, 10.08], [7.72, 4.54, 3.12], [5.15, 7.34, 0.03], [2.36, 10.18, 9.04], [8.45, 9.72, 3.69], [7.84, 7.92, 8.54], [3.07, 2.89, 1.62], [10.0, 5.26, 9.78], [5.88, 5.41, 5.9], [0.28, 5.37, 6.91], [3.61, 1.4, 5.08], [10.47, 10.43, 2.79], [6.52, 2.05, 7.46], [8.25, 9.44, 1.37], [7.99, 4.53, 7.87], [6.02, 1.29, 2.71], [8.08, 2.27, 2.81], [5.55, 4.85, 3.73], [4.49, 9.07, 3.32], [4.5, 0.38, 1.3], [9.46, 7.62, 4.33], [6.11, 2.01, 5.2], [3.99, 1.96, 9.26], [0.86, 4.5, 4.11], [8.47, 1.86, 5.0], [4.42, 5.24, 0.61], [2.69, 9.87, 2.08], [0.9, 8.17, 1.91], [8.46, 7.12, 0.85], [3.01, 4.17, 6.27], [6.58, 8.12, 5.42], [2.32, 5.2, 8.99], [5.03, 10.02, 7.51], [7.11, 5.34, 10.48], [3.81, 7.41, 6.28], [2.65, 7.33, 8.27], [9.55, 1.98, 7.97], [5.54, 7.87, 8.31], [6.9, 7.02, 3.44], [4.53, 6.72, 2.72], [0.88, 9.64, 6.44], [6.13, 8.47, 1.79], [2.98, 6.41, 4.41], [9.27, 10.29, 6.02], [0.31, 2.07, 2.38], [1.11, 1.92, 10.16], [7.87, 10.17, 8.4], [0.54, 7.61, 7.37], [0.1, 9.75, 0.47], [9.42, 6.05, 2.65], [8.6, 4.24, 5.17], [10.02, 8.19, 9.35]]}}, "density": {"method": "It's an input.", "g_per_cm3": 3.3}, "pressure": {"method": "The static pressure at that density, in r²SCAN+rVV10 by our DFT code.", "known_error": "It was within 1.5 GPa of VASP's in 19 films. It depends on the quench, and isn't a prediction of a deposited film's stress.", "caution": "Some of these results are doubtful; see the notes after them.", "gpa": 14.9, "notes_on_the_results": {"caution": ["At this density the quenched network is strongly compressed, so the values below aren't those of a film that is free of stress."]}}, "thermal_conductivity": {"method": "Calculated by the harmonic theory of Allen and Feldman, in r²SCAN+rVV10 without spin, by our plane-wave PAW DFT code. That relaxed the cell's atoms again at its volume, to 0.003 eV/Å, and found its force constants by perturbation theory, at 500 eV and the k-point (¼, ¼, ¼). They were interpolated to 4×4×4 wavevectors. The long-ranged forces of the Born charges are left out in this cell, where the filled and empty levels at that k-point, which may be a defect's, lie within 0.5 eV, and the levels there are smeared by 0.05 eV. A mode's diffusivity sums its couplings to the others by the heat flux, and we gave that sum's delta function a Gaussian's standard deviation of 1.4 meV, which is four spacings of the lower half of the modes. The modes have Bose–Einstein statistics, and the structure is frozen at every temperature. Anharmonicity, the long free paths of sound waves, any electrons' heat and a film's interfaces are left out.", "known_error": "It failed its check, and can read far too low. For 17 films of silicon nitride, silicon and carbon at room temperature, it gave a median 0.7 of the measured value, and 0.4 to 1.0 for eight in ten. It told them apart no better than one constant does. Hydrogenated silicon came out at a third of the measured value, and a bulk diamond-like carbon at under a tenth. Three carbon films read 0.8 to 1.5 at room temperature, and 0.4 to 0.9 at 100 K.", "cautions": ["Some of these results are doubtful; see the notes after them."], "at_300_k_w_per_m_k": 1.02, "along_x_y_and_z_at_300_k_w_per_m_k": [1.14, 0.911, 1.0], "by_temperature_w_per_m_k": {"100 K": 0.464, "150 K": 0.692, "200 K": 0.846, "250 K": 0.949, "300 K": 1.02, "400 K": 1.1, "500 K": 1.15, "600 K": 1.18}, "notes_on_the_results": {"cautions": ["In this cell, halving or doubling the Gaussian changes the value at 100 K by 13%."]}}, "run_times": ["r²SCAN+rVV10 relaxation, perturbation theory and Allen–Feldman sums in our DFT code (100 atoms): 419 s on 16 vCPUs (AMD EPYC)."]}